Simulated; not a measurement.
{"formula": "LaMgAg2Au4", "space_group": "R-3m", "property": "Bader charges", "method": {"name": "r²SCAN, with Bader's analysis of the density", "program": "our DFT code", "known_error": "In our tests on over 100 crystals, our DFT code's and VASP's mean charges of an element differed by 0.01 e in the median, and by about 0.3 e at most, in perchlorates, where our DFT code's match a calculation with all the electrons."}, "notes": ["Sites are numbered by element in the order of the structure's list, and are given only where an element's atoms differ by 0.05 e or more.", "A Bader charge is not an oxidation state: in a salt it's usually smaller, and in an alloy it also counts how the atoms share the space.", "Our own script averages the atoms' charges, and gives any maximum of the density on a bond between two like atoms of a non-metal or metalloid to those atoms.", "Electrons between the atoms, as in an electride, count as an atom's unless the density has a maximum there.", "The values leave out spin–orbit coupling."], "structure": {"cell": {"a": 4.695, "c": 25.619}, "sites": [["La", "3a", 0, 0, 0], ["Mg", "3b", 0, 0, 0.5], ["Ag", "6c", 0, 0, 0.2414], ["Au", "6c", 0, 0, 0.128], ["Au", "6c", 0, 0, 0.3946]], "relaxed_in": "r²SCAN", "starting_structure": "a calculated one from the Alexandria database"}, "values": {"mean_charges_e": {"La": 1.71, "Mg": 1.63, "Ag": 0.03, "Au": -0.85}, "charges_of_unlike_sites_e": {"Au1": -0.79, "Au2": -0.92}, "mean_basin_volumes_Å3": {"La": 21.1, "Mg": 5.8, "Ag": 18.3, "Au": 24.9}}, "ground_state": {"method": "r²SCAN", "program": "our DFT code", "energy_above_hull_meV_per_atom": 86, "magnetic_order": "none"}, "run_times": {"this_property": ["Our DFT code, r²SCAN single point with Bader charges (8 atoms, 578 k-points): 21 s on 4 vCPUs (AMD EPYC)."]}}